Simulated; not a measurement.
{"material": "amorphous C₅₁Si₄₉ at 2.469 g/cm³", "family": "covalent amorphous films", "design": {"base": "Si", "second": "C", "second_percent": 51, "third": null, "third_percent": 0, "fourth": null, "fourth_percent": 0, "packing": 95}, "nominal_atomic_percent": {"C": 51.0, "Si": 49.0}, "method": "One cell of this glass, which learned potentials quenched from the melt and DFT then relaxed. One cell's values scatter about the glass's. Springs hindered gas molecules from forming while it was hot, and where there is Si they also hinder any O from bonding to C or H. The density is an input. So fast a quench leaves far more dangling bonds than a real film has, and the composition may really crystallise or unmix. VASP then calculated the cells in r²SCAN+rVV10 at one k-point, without spin. A cell counts as relaxed if no force is over 0.15 eV/Å. A learned potential proposes how the ions follow a strain or a field, and directions in which it slides are pinned. That can leave one cell's modulus a fifth too high. The moduli are Voigt's averages, an upper bound. Neighbours are counted within 0.4 Å of the sum of their covalent radii but not across four-membered rings, and their means are over the atoms other than hydrogen. The mean bond length averages each kind of bond's median, and leaves out bonds to hydrogen. The formation energy is from the elements' crystals and molecules, whose runs had their own cutoff and k-meshes, with no correction. The electrons' responses are plain r²SCAN's. The spectrum is of independent electrons on a finer mesh, with the empty bands raised by HSE06's shift. The index is at 633 nm, from ε∞ in a finite field, with that spectrum's dispersion. A defect's absorption can pull a cell's index below √ε∞.", "check_against_measurements": {"summary": "Against measurements on deposited films, at their measured densities, this method's mean error, and its root-mean-square error in a change, were: Young's modulus 15% high and 31% (9 cases, and 4 with no value); index 31% high and 76% (10 cases, and 7 with no value); dielectric constant κ 4% low and 23% (13 cases, and 1 with no value). Over amorphous materials of all sorts, they were 1% high and 2% for 50 bond lengths, and 1% high and 13% for 53 coordination numbers. The index did no better than predicting no change. No formation energy or thermal conductivity was compared.", "properties": {"Young's modulus": {"bar": "missed, with an error in a change of 31%, against a bar of 22% and 143% for predicting no change", "least_change_taken_as_resolved": "37%"}, "dielectric constant κ": {"bar": "missed, with an error in a change of 23%, against a bar of 15% and 40% for predicting no change", "least_change_taken_as_resolved": "27%"}, "mean bond length": {"bar": "missed, with an error in a change of 2.7% among films, against a bar of 2% and 22% for predicting no change", "least_change_taken_as_resolved": "4%"}, "mean coordination number": {"bar": "missed, with an error in a change of 13% (15% among films), against a bar of 10% and 69% for predicting no change", "least_change_taken_as_resolved": "17%"}}, "failed": {"refractive index": "an error in a change of 76%, against a bar of 3.5% and 18% for predicting no change"}}, "atoms_in_the_cell": {"C": 51, "Si": 49}, "density_g_per_cm3": 2.469, "youngs_modulus_gpa": 204.603, "mean_coordination": 3.88, "mean_bond_length_angstrom": 1.944, "formation_energy_ev_per_atom": 0.285, "pressure_gpa": -14.251, "bulk_modulus_gpa": 79.138, "shear_modulus_gpa": 95.689, "failures": [], "structure_from_the_learned_potential": {"cubic_cell_side_angstrom": 11.018, "positions_angstrom": {"C": [[0.952, 3.92, 10.125], [9.884, 6.305, 3.2], [7.148, 0.812, 5.543], [8.846, 7.374, 8.138], [7.991, 4.922, 6.261], [4.703, 9.952, 0.971], [9.078, 6.818, 0.413], [1.838, 9.583, 7.596], [1.452, 1.854, 5.097], [3.179, 7.735, 2.602], [2.58, 10.73, 2.998], [10.311, 3.425, 4.343], [5.342, 3.7, 5.276], [3.615, 4.821, 10.215], [2.51, 9.36, 10.353], [5.479, 6.622, 4.83], [4.098, 4.782, 2.337], [8.966, 4.633, 9.237], [8.356, 5.762, 3.208], [8.629, 10.361, 3.138], [1.169, 5.769, 1.252], [5.559, 9.672, 3.977], [9.438, 2.312, 7.091], [10.044, 9.696, 9.76], [1.662, 2.952, 2.344], [7.249, 9.188, 10.291], [6.091, 2.522, 7.812], [4.437, 1.601, 3.27], [6.57, 7.925, 2.189], [6.044, 5.786, 7.962], [0.256, 9.046, 4.108], [3.781, 7.31, 7.95], [9.707, 3.874, 1.243], [5.004, 0.258, 9.154], [7.9, 0.331, 8.688], [10.452, 1.512, 7.561], [9.491, 10.008, 6.458], [4.367, 0.68, 5.918], [1.414, 10.548, 6.912], [1.945, 5.241, 4.401], [0.227, 7.483, 6.235], [2.697, 2.117, 8.157], [6.353, 9.083, 7.047], [8.258, 7.919, 4.955], [4.823, 7.183, 10.97], [0.969, 7.228, 9.398], [10.841, 0.676, 2.352], [0.318, 8.716, 1.466], [0.005, 4.958, 7.14], [6.804, 5.147, 0.583], [2.967, 1.617, 0.339]], "Si": [[10.113, 7.548, 4.532], [7.612, 1.584, 7.235], [1.348, 1.543, 7.026], [3.555, 2.846, 2.049], [3.014, 0.889, 4.503], [10.629, 6.915, 1.528], [4.341, 1.398, 7.692], [7.966, 5.688, 8.025], [5.03, 7.909, 3.468], [2.509, 5.905, 2.641], [10.424, 9.89, 2.679], [10.678, 1.522, 4.19], [4.965, 5.35, 0.627], [6.191, 4.17, 6.85], [8.573, 4.834, 0.002], [9.631, 3.962, 6.1], [3.561, 8.395, 0.703], [3.787, 10.954, 10.632], [1.786, 5.65, 10.448], [8.838, 0.161, 4.93], [8.527, 10.631, 10.488], [5.437, 1.939, 4.855], [6.435, 10.051, 8.746], [9.523, 4.388, 2.974], [8.774, 8.057, 9.937], [7.351, 9.051, 3.484], [5.773, 10.419, 5.691], [9.67, 10.823, 8.167], [1.756, 8.996, 2.901], [1.234, 3.516, 4.126], [6.356, 1.707, 9.539], [7.478, 6.195, 4.84], [0.19, 9.346, 5.93], [5.3, 7.294, 6.921], [9.033, 0.741, 1.732], [10.688, 6.818, 7.903], [1.622, 1.121, 1.842], [8.212, 8.594, 6.694], [1.107, 5.889, 5.877], [0.626, 8.927, 10.58], [0.527, 3.954, 1.011], [4.735, 4.965, 4.21], [7.572, 6.453, 1.639], [4.487, 10.743, 2.679], [6.004, 8.627, 0.542], [10.647, 4.21, 8.851], [2.605, 2.986, 9.818], [4.576, 6.195, 9.192], [2.472, 8.267, 8.728]]}}, "structure_relaxed_by_dft": {"cubic_cell_side_angstrom": 11.018, "positions_angstrom": {"C": [[0.942, 3.907, 10.135], [9.867, 6.287, 3.201], [7.157, 0.799, 5.535], [8.848, 7.375, 8.134], [7.989, 4.945, 6.263], [4.696, 9.952, 0.961], [9.043, 6.807, 0.415], [1.772, 9.563, 7.562], [1.462, 1.862, 5.103], [3.178, 7.734, 2.578], [2.582, 10.716, 3.011], [10.314, 3.427, 4.358], [5.371, 3.689, 5.263], [3.596, 4.822, 10.217], [2.504, 9.37, 10.336], [5.472, 6.634, 4.838], [4.119, 4.783, 2.341], [8.956, 4.611, 9.238], [8.311, 5.742, 3.22], [8.636, 10.398, 3.116], [1.151, 5.761, 1.256], [5.562, 9.679, 3.966], [9.431, 2.323, 7.11], [10.043, 9.693, 9.762], [1.665, 2.962, 2.343], [7.244, 9.184, 10.284], [6.093, 2.537, 7.809], [4.44, 1.595, 3.269], [6.56, 7.925, 2.182], [6.037, 5.792, 7.964], [0.263, 9.032, 4.122], [3.759, 7.298, 7.92], [9.683, 3.812, 1.261], [5.014, 0.268, 9.162], [7.882, 0.34, 8.708], [10.465, 1.537, 7.584], [9.499, 10.006, 6.465], [4.381, 0.679, 5.912], [1.414, 10.602, 6.95], [1.944, 5.251, 4.4], [0.22, 7.472, 6.248], [2.728, 2.152, 8.148], [6.35, 9.072, 7.04], [8.251, 7.936, 4.938], [4.819, 7.182, 10.943], [0.958, 7.221, 9.406], [10.876, 0.685, 2.369], [0.304, 8.711, 1.47], [0.01, 4.953, 7.16], [6.791, 5.131, 0.587], [2.954, 1.615, 0.342]], "Si": [[10.102, 7.527, 4.543], [7.614, 1.586, 7.212], [1.353, 1.597, 7.034], [3.562, 2.856, 2.061], [3.015, 0.881, 4.503], [10.621, 6.904, 1.542], [4.368, 1.42, 7.672], [7.968, 5.695, 8.032], [5.033, 7.908, 3.456], [2.502, 5.908, 2.647], [10.44, 9.892, 2.69], [10.693, 1.529, 4.225], [4.914, 5.366, 0.616], [6.208, 4.19, 6.838], [8.586, 4.818, 11.014], [9.635, 3.971, 6.111], [3.556, 8.395, 0.696], [3.773, 10.949, 10.629], [1.766, 5.653, 10.448], [8.864, 0.148, 4.948], [8.518, 10.625, 10.466], [5.467, 1.923, 4.854], [6.427, 10.024, 8.735], [9.509, 4.397, 2.994], [8.772, 8.059, 9.918], [7.343, 9.073, 3.468], [5.777, 10.413, 5.692], [9.692, 10.837, 8.155], [1.756, 8.983, 2.906], [1.237, 3.533, 4.131], [6.366, 1.669, 9.483], [7.455, 6.21, 4.841], [0.192, 9.318, 5.955], [5.3, 7.288, 6.898], [9.105, 0.771, 1.696], [10.678, 6.795, 7.911], [1.65, 1.127, 1.853], [8.216, 8.598, 6.689], [1.149, 5.887, 5.901], [0.624, 8.915, 10.576], [0.533, 3.936, 1.016], [4.768, 4.966, 4.211], [7.572, 6.463, 1.661], [4.488, 10.739, 2.671], [6.001, 8.633, 0.536], [10.653, 4.209, 8.86], [2.611, 3.0, 9.84], [4.559, 6.195, 9.178], [2.449, 8.24, 8.711]]}}, "run_times": ["melt and quenches on learned NEPs in LAMMPS, and an anneal on PET-MAD-S 1.6, 6 runs (100 atoms): 5,968 to 7,676 s each on 4 vCPUs (AMD EPYC).", "r²SCAN+rVV10 relaxation in VASP, 6 runs (100 atoms): 352 to 1,528 s each on 16 vCPUs (AMD EPYC).", "r²SCAN response to a field in VASP, 3 runs (100 atoms): 1,554 to 2,229 s each on 16 vCPUs (AMD EPYC).", "r²SCAN+rVV10 force constants in VASP, 3 runs (100 atoms): 503 to 793 s each on 16 vCPUs (AMD EPYC).", "r²SCAN+rVV10 elastic constants in VASP, 6 runs (100 atoms): 800 to 1,057 s each on 16 vCPUs (AMD EPYC).", "HSE06 levels in VASP, 4 runs (100 atoms): 94 to 524 s each on 16 vCPUs (AMD EPYC).", "r²SCAN optical spectrum in VASP, 4 runs (100 atoms): 277 to 421 s each on 16 vCPUs (AMD EPYC, Intel Xeon).", "r²SCAN response to a field in VASP, with no result: 77 s on 16 vCPUs (Intel Xeon)."]}